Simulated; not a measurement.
{"formula": "V3Fe2Pt3", "space_group": "Immm", "property": "electric field gradients and quadrupole couplings", "method": {"name": "r²SCAN", "program": "dft", "known_error": "These runs use the DFT code's usual PAW data, as the ground state did."}, "notes": ["The gradients are for atoms at rest. Vzz is the tensor's principal value of largest size. A coupling is the size of eQVzz/h, for the isotope's tabulated quadrupole moment Q (Stone, IAEA, INDC(NDS)-0833, 2021). A site's number counts its element's sites in the structure's order.", "Spin–orbit coupling is left out, which can move the gradients at and beside Pt. In our tests it moved some heavy elements' by next to nothing, and Bi's in Bi₂Se₃ by over half.", "The gradients are those of the magnetic state, whose order, uneven filling of the orbitals or slight distortion can give a site a gradient or an asymmetry that the structure's symmetry forbids. Where it makes a site's atoms differ, the largest is given. An NQR line leaves out the hyperfine field of that order, which would split it.", "The remaining notes are on the crystal's structure and ground state.", "r²SCAN puts the magnetic metals Cr, Fe and Co too low in energy beside many of their compounds, so one that has been made can seem unstable, most of all where that element is among its competing phases.", "r²SCAN can give a metal moments that are too large, or that the real one lacks, and can choose the wrong order.", "r²SCAN's large moments on V made several metals' volumes over 5% too large in our tests."], "caution": "Some of these results are doubtful; see the notes after them.", "structure": {"cell": {"a": 3.816, "b": 3.932, "c": 14.858}, "sites": [["V", "2a", 0, 0, 0], ["V", "4j", 0.5, 0, 0.3631], ["Fe", "4i", 0, 0, 0.2496], ["Pt", "2c", 0.5, 0.5, 0], ["Pt", "4j", 0.5, 0, 0.1277]], "relaxed_in": "r²SCAN", "starting_structure": "a calculated one from the Alexandria database"}, "values": {"sites": {"V1": {"Vzz_1e21_V_per_m2": 2.04, "asymmetry": 0.51, "isotope": "51V", "quadrupole_coupling_size_MHz": 2.56, "highest_NQR_line_MHz": 0.534}, "V2": {"Vzz_1e21_V_per_m2": 1.74, "asymmetry": 0.62, "isotope": "51V", "quadrupole_coupling_size_MHz": 2.19, "highest_NQR_line_MHz": 0.45}, "Fe": {"Vzz_1e21_V_per_m2": 0.95, "asymmetry": 0.64}, "Pt1": {"Vzz_1e21_V_per_m2": 6.35, "asymmetry": 0.21, "Vzz_axis": "along a"}, "Pt2": {"Vzz_1e21_V_per_m2": 2.68, "asymmetry": 0.26, "Vzz_axis": "along a"}}}, "ground_state": {"method": "r²SCAN", "program": "dft", "energy_above_hull_meV_per_atom": 77, "magnetic_order": "ferrimagnetic"}, "notes_on_the_results": {"notes": ["By Löwdin's projections in the DFT code, Pt1's d orbitals hold 8.94 electrons, and dxy + dx²−y² − (dxz + dyz)/2 − dz² is −0.01, with z along the axis of Vzz; Pt2's d orbitals hold 8.97 electrons, and dxy + dx²−y² − (dxz + dyz)/2 − dz² is +0.01, with z along the axis of Vzz. These counts move charge from anions to cations, so they compare only between sites with like neighbours, and to about 0.03 electron. A positive imbalance makes Vzz more positive, but uneven p orbitals, which aren't counted, often outweigh it.", "The gradient at Pt1 and Pt2 is what is left of large parts that cancel.", "At V1, V2 and Fe, a coarser mesh of k-points may change the gradient by up to a quarter, or by 0.04 × 10²¹ V/m² where it is small.", "We haven't compared a gradient at Pt1 and Pt2 with measurement, so the known error doesn't cover it."]}, "run_times": {"this_property": ["r²SCAN single point with electric field gradients (8 atoms, 3,969 k-points, spin-polarised): 2.2 min on 16 vCPUs (Intel Xeon).", "r²SCAN single point with electric field gradients on a coarser k-mesh as a check (8 atoms, 1,728 k-points, spin-polarised): 40 s on 16 vCPUs (Intel Xeon).", "r²SCAN single point (8 atoms, 800 k-points, spin-polarised): 51 s on 16 vCPUs (AMD EPYC).", "Together these used 60 vCPU-minutes."]}}